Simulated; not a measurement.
{"material": "amorphous In₇₆Si₂₄ oxide", "family": "amorphous oxide semiconductors", "design": {"base": "In", "second": "Si", "second_percent": 24, "third": null, "third_percent": 0, "fourth": null, "fourth_percent": 0}, "nominal_atomic_percent": {"In": 29.01, "O": 61.83, "Si": 9.16}, "method": "One cell of this glass, which learned potentials quenched from the melt and DFT then relaxed. One cell's values scatter about the glass's. Springs kept the hot anions from pairing. So fast a quench leaves more disorder than a real glass has, and the composition may really crystallise or unmix. VASP then calculated the cells in r²SCAN+rVV10 at one k-point, without spin. A cell counts as relaxed if no force is over 0.15 eV/Å. A learned potential proposes how the ions follow a strain or a field, and directions in which it slides are pinned. That can leave one cell's modulus a fifth too high. The moduli are Voigt's averages, an upper bound. Neighbours are counted within 1.32 times the cation's usual distance to its three nearest anions, and their means are over the cations. The mean bond length averages each kind of bond's median. The formation energy is from the elements' crystals and molecules, whose runs had their own cutoff and k-meshes, with no correction. The electrons' responses are plain r²SCAN's. ε∞ is from our DFT code, by perturbation theory on a 3×3×3 mesh, with the cells as VASP had relaxed them. The ions' part of κ is VASP's, with Born charges from a finite field at one k-point. The spectrum is VASP's, of independent electrons on a 3×3×3 mesh, with the empty bands raised by HSE06's shift. Tauc's line is fitted where α is 30,000 to 200,000 per cm, and no gap is given where it ends well below the cells' lowest transitions. The index is at 633 nm, from our DFT code's ε∞, with that spectrum's dispersion.", "check_against_measurements": {"summary": "Against measurements on dense films and bulk glasses of oxides and oxynitrides, this method's mean error, and its root-mean-square error in a change, were: density 1% low and 5% (45 cases); Young's modulus 18% low and 21% (29 cases); index 1% high and 3% (34 cases); dielectric constant κ 3% low and 37% (76 cases); Tauc gap 13% low and 23% (31 cases, and 1 with no value). Over amorphous materials of all sorts, they were 1% high and 2% for 50 bond lengths, and 1% high and 13% for 53 coordination numbers. No formation energy or thermal conductivity was compared. Those cases had ε∞ from VASP's finite field at one k-point, so the index and κ with our DFT code's ε∞ haven't been compared with measurements.", "properties": {"density": {"bar": "met", "least_change_taken_as_resolved": "12%"}, "Young's modulus": {"bar": "missed, with an error in a change of 21% (23% among films), against a bar of 11% and 64% for predicting no change", "least_change_taken_as_resolved": "26%"}, "refractive index": {"bar": "missed, with an error in a change of 4.1% among films, against a bar of 3.5% and 19% for predicting no change", "least_change_taken_as_resolved": "7%"}, "dielectric constant κ": {"bar": "missed, with an error in a change of 37% (45% among films), against a bar of 15% and 90% for predicting no change", "least_change_taken_as_resolved": "57%"}, "mean bond length": {"bar": "missed, with an error in a change of 2.7% among films, against a bar of 2% and 22% for predicting no change", "least_change_taken_as_resolved": "4%"}, "mean coordination number": {"bar": "missed, with an error in a change of 13% (15% among films), against a bar of 10% and 69% for predicting no change", "least_change_taken_as_resolved": "17%"}}}, "atoms_in_the_cell": {"In": 28, "O": 60, "Si": 9}, "density_g_per_cm3": 5.823, "youngs_modulus_gpa": 90.863, "mean_coordination": 5.243, "mean_bond_length_angstrom": 2.047, "formation_energy_ev_per_atom": -2.096, "static_dielectric_constant": 13.38, "refractive_index": 1.993, "bulk_modulus_gpa": 94.284, "shear_modulus_gpa": 33.92, "electronic_dielectric_constant": 3.814, "hse06_gap_between_levels_at_gamma_ev": 2.678, "failures": [], "structure_from_the_learned_potential": {"cubic_cell_side_angstrom": 10.907, "positions_angstrom": {"In": [[8.473, 2.656, 1.334], [1.856, 1.782, 0.516], [7.566, 4.712, 3.771], [4.715, 5.6, 0.187], [3.956, 7.07, 8.261], [0.026, 7.614, 2.801], [4.246, 9.755, 6.2], [3.664, 7.309, 3.371], [7.868, 0.879, 9.096], [9.187, 2.623, 6.25], [4.322, 4.341, 6.121], [7.992, 6.277, 0.53], [10.09, 0.035, 3.706], [5.37, 2.082, 0.935], [10.28, 7.151, 8.894], [7.859, 8.108, 3.576], [1.545, 2.116, 5.039], [3.141, 4.088, 3.08], [10.157, 10.048, 6.722], [1.878, 6.654, 5.881], [5.134, 9.934, 1.805], [2.368, 1.342, 7.949], [5.699, 2.035, 4.23], [1.412, 4.375, 8.418], [7.218, 8.115, 8.845], [9.283, 6.315, 6.157], [8.538, 10.305, 1.021], [2.576, 8.426, 10.809]], "O": [[0.258, 6.138, 7.13], [9.598, 7.145, 4.26], [0.52, 0.0, 8.231], [0.415, 5.583, 9.914], [3.156, 6.435, 10.037], [4.006, 10.902, 8.146], [0.693, 8.659, 9.624], [1.366, 7.23, 1.086], [8.839, 2.819, 8.348], [6.025, 3.935, 4.955], [6.566, 4.068, 8.378], [4.154, 3.038, 7.768], [7.471, 1.21, 0.212], [6.085, 8.461, 7.091], [9.238, 8.263, 7.411], [3.2, 9.492, 4.272], [9.821, 9.284, 2.391], [8.732, 7.836, 10.199], [2.414, 0.3, 5.976], [0.051, 2.289, 1.398], [1.475, 10.73, 10.78], [5.916, 1.57, 8.975], [1.054, 3.565, 3.647], [9.993, 6.336, 1.225], [9.478, 4.009, 2.584], [8.999, 4.405, 5.339], [8.288, 9.901, 4.865], [2.992, 8.204, 6.83], [1.063, 4.654, 1.432], [8.804, 0.914, 2.448], [5.809, 0.07, 5.595], [4.16, 5.607, 2.121], [7.311, 6.324, 2.487], [6.518, 10.032, 9.372], [4.573, 0.198, 0.013], [5.246, 7.935, 4.679], [6.663, 3.261, 2.288], [8.7, 5.594, 8.258], [7.036, 9.126, 1.874], [3.335, 5.52, 4.685], [7.671, 1.63, 5.128], [10.425, 1.118, 5.545], [0.493, 9.469, 5.119], [5.28, 6.117, 6.882], [3.606, 2.718, 4.692], [3.37, 2.597, 1.604], [2.826, 5.418, 7.386], [1.206, 2.868, 6.938], [1.329, 0.454, 3.577], [7.358, 6.733, 5.343], [1.644, 7.208, 3.91], [4.955, 3.591, 10.362], [8.233, 0.124, 7.164], [4.241, 8.872, 9.598], [6.273, 6.614, 10.185], [3.791, 8.477, 1.626], [5.402, 0.821, 2.635], [9.653, 10.634, 10.114], [8.252, 4.251, 10.553], [1.865, 2.624, 9.541]], "Si": [[8.107, 4.228, 8.908], [0.31, 10.26, 9.726], [1.868, 10.272, 4.696], [4.898, 10.412, 9.45], [0.115, 3.622, 2.325], [7.427, 0.116, 5.7], [5.367, 3.062, 8.84], [0.52, 5.935, 0.59], [5.972, 7.254, 5.963]]}}, "structure_relaxed_by_dft": {"cubic_cell_side_angstrom": 10.808, "positions_angstrom": {"In": [[8.275, 2.621, 1.334], [1.881, 1.744, 0.548], [7.539, 4.631, 3.849], [4.614, 5.484, 0.144], [3.878, 7.04, 8.229], [0.014, 7.687, 2.808], [4.269, 9.731, 6.215], [3.639, 7.273, 3.342], [7.826, 0.889, 8.983], [9.364, 2.576, 6.234], [4.318, 4.307, 6.135], [7.863, 6.254, 0.601], [10.286, 0.352, 3.234], [5.279, 2.049, 0.994], [10.126, 7.117, 8.865], [7.571, 8.007, 3.664], [1.602, 2.109, 4.999], [3.123, 4.131, 3.102], [10.022, 9.87, 6.388], [1.87, 6.592, 5.821], [5.112, 9.826, 1.773], [2.231, 1.291, 7.902], [5.681, 2.027, 4.226], [1.306, 4.351, 8.352], [7.116, 8.009, 8.773], [9.245, 6.275, 6.104], [8.47, 10.088, 0.91], [2.511, 8.378, 10.718]], "O": [[0.269, 6.101, 7.121], [9.446, 7.263, 4.244], [0.472, 10.762, 8.003], [0.294, 5.517, 9.852], [3.043, 6.358, 9.955], [3.88, 10.778, 8.093], [0.668, 8.588, 9.51], [1.339, 7.126, 1.091], [8.783, 2.826, 8.303], [6.031, 3.873, 5.057], [6.445, 3.908, 8.293], [4.0, 2.909, 7.697], [7.305, 1.225, 0.162], [6.043, 8.44, 6.989], [9.115, 8.19, 7.341], [3.309, 9.338, 4.258], [10.147, 9.444, 2.04], [8.606, 7.87, 10.212], [2.446, 0.298, 5.9], [0.151, 2.067, 1.709], [1.493, 10.674, 10.544], [5.767, 1.402, 8.852], [1.045, 3.662, 3.723], [9.849, 6.275, 1.31], [9.355, 3.889, 2.586], [9.063, 4.357, 5.316], [8.192, 9.776, 4.845], [2.991, 8.141, 6.741], [0.972, 4.489, 1.35], [8.548, 0.828, 2.364], [5.8, 0.187, 5.593], [4.111, 5.596, 2.076], [7.19, 6.21, 2.545], [6.493, 9.93, 9.314], [4.475, 0.225, 0.044], [5.392, 7.836, 4.539], [6.517, 3.234, 2.35], [8.515, 5.598, 8.23], [6.992, 8.953, 1.837], [3.45, 5.55, 4.684], [7.731, 1.691, 5.028], [10.438, 1.072, 5.245], [0.618, 9.307, 4.945], [5.229, 6.095, 6.915], [3.592, 2.745, 4.684], [3.325, 2.651, 1.627], [2.782, 5.325, 7.33], [0.916, 2.827, 6.878], [1.596, 0.457, 3.443], [7.299, 6.517, 5.398], [1.598, 6.964, 3.821], [4.833, 3.472, 10.254], [8.27, 0.221, 7.058], [4.234, 8.811, 9.544], [6.187, 6.512, 10.077], [3.699, 8.443, 1.618], [5.279, 0.776, 2.679], [9.564, 10.619, 9.954], [8.089, 4.216, 10.501], [1.736, 2.598, 9.479]], "Si": [[7.972, 4.19, 8.847], [0.288, 10.189, 9.531], [1.968, 10.157, 4.6], [4.882, 10.4, 9.365], [0.111, 3.556, 2.399], [7.435, 0.197, 5.607], [5.232, 2.915, 8.75], [0.45, 5.858, 0.63], [5.938, 7.167, 5.937]]}}, "run_times": ["r²SCAN response to a field in our DFT code, 4 runs (97 to 102 atoms): 25 to 30 s each on one H100."]}